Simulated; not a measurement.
{"formula": "SrLa4Cr5O15", "space_group": "C2/m", "property": "band gap", "method": {"name": "HSE06, without phonons or spin–orbit coupling", "program": "dft", "known_error": "In our tests on 44 magnetic insulators of 3d metals, HSE06 missed the measured gap, mostly an edge of absorption, by 0.7 eV on average, and was usually too wide."}, "notes": ["HSE06 can hold up moments and open a false gap in a compound that is really a metal, as many with one d electron or a mixed valence are.", "The remaining notes are on the crystal's structure and ground state.", "r²SCAN+U can choose the wrong magnetic order, or give one to a crystal that really has none."], "caution": "Some of these results are doubtful; see the notes after them.", "structure": {"cell": {"a": 16.357, "b": 5.476, "c": 6.694, "beta": 105.58}, "sites": [["Sr", "2a", 0, 0, 0], ["La", "4i", 0.1995, 0, 0.7998], ["La", "4i", 0.4015, 0, 0.6015], ["Cr", "2c", 0, 0, 0.5], ["Cr", "4i", 0.2002, 0, 0.2994], ["Cr", "4i", 0.4002, 0, 0.1004], ["O", "2b", 0, 0.5, 0], ["O", "4f", 0.25, 0.25, 0.5], ["O", "4i", 0.1012, 0, 0.4033], ["O", "4i", 0.3018, 0, 0.2073], ["O", "8j", 0.0506, 0.2541, 0.6946], ["O", "8j", 0.1544, 0.2535, 0.0993]], "relaxed_in": "r²SCAN+U (U = 1 eV on Cr)", "starting_structure": "a calculated one from the Materials Project"}, "values": {"band_gap_eV": 0.91, "gap_type": null, "least_direct_gap_eV": null, "sizes_of_the_largest_moments_within_atomic_spheres_μB": {"Cr": 2.33}}, "ground_state": {"method": "r²SCAN+U", "program": "dft", "energy_above_hull_meV_per_atom": 27, "band_gap_eV": 0.0, "magnetic_order": "antiferromagnetic"}, "notes_on_the_results": {"notes": ["Those differ slightly, which adds to the error of any difference between the runs, and can by itself fail a check.", "Whether the gap is direct is left open, since the calculated cell, of 50 atoms, is nearly 10 copies of a smaller one, whose bands it folds together.", "The structure was relaxed as a metal's, since r²SCAN+U leaves it no gap.", "The remaining notes are on the crystal's structure and ground state.", "The crystal's relaxation began in space group Cm with 25 atoms in the primitive cell, and ended within 0.03 Å of the higher symmetry of space group C2/m.", "The ground state's Fermi level lies less than 0.1 eV below a gap of about 2.6 eV, with 2 holes between them for every 50 atoms. A functional without exact exchange, or a high symmetry, can spread out a carrier that the real crystal traps.", "The crystal comes out as a metal with its U, which suits insulators: a U favours moments, and an order of charges or orbitals that would open a gap can be missed."]}, "run_times": {"this_property": ["HSE06 single point with band energies, 3 runs (50 atoms, 24 k-points, spin-polarised): from 5.2 min (bands at 8 k-points) to 10 min (bands at 14 k-points) on 32 vCPUs (AMD EPYC), summing to 23 min.", "PBEsol+U single point, 3 runs (50 atoms, 9 k-points, spin-polarised): 55 to 75 s each on 4 vCPUs (AMD EPYC), summing to 3.3 min.", "PBEsol+U search for the lowest filling of the orbitals (50 atoms, 9 k-points, spin-polarised, light settings): 5.6 min on 16 vCPUs (AMD EPYC).", "PBEsol+U single point, 3 runs (50 atoms, 9 k-points, spin-polarised): 35 s to 2.8 min each on 4 vCPUs (AMD EPYC), summing to 4.7 min.", "Together these used 14 vCPU-hours."]}}